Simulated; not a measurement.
{"formula": "Pd3AuAs8", "space_group": "R-3", "property": "Bader charges", "method": {"name": "r²SCAN, with Bader's analysis of the density", "program": "our DFT code", "known_error": "In our tests on over 100 crystals, our DFT code's and VASP's mean charges of an element differed by 0.01 e in the median, and by about 0.3 e at most, in perchlorates, where our DFT code's match a calculation with all the electrons."}, "notes": ["A Bader charge is not an oxidation state: in a salt it's usually smaller, and in an alloy it also counts how the atoms share the space.", "Our own script averages the atoms' charges, and gives any maximum of the density on a bond between two like atoms of a non-metal or metalloid to those atoms.", "Electrons between the atoms, as in an electride, count as an atom's unless the density has a maximum there.", "The values leave out spin–orbit coupling."], "values": {"mean_charges_e": {"Pd": -0.11, "Au": -0.27, "As": 0.07}, "mean_basin_volumes_Å3": {"Pd": 17.1, "Au": 20.3, "As": 19.1}}, "structure": {"cell": {"a": 8.593, "c": 10.545}, "sites": [["Pd", "9d", 0.5, 0, 0.5], ["Au", "3b", 0, 0, 0.5], ["As", "6c", 0, 0, 0.1157], ["As", "18f", 0.0115, 0.2613, 0.3694]], "relaxed_in": "r²SCAN", "starting_structure": "a calculated one, made by putting other elements into a structure from the Materials Project or the Crystallography Open Database and relaxing it with the learned potential PET-OMat"}, "ground_state": {"method": "r²SCAN", "program": "our DFT code", "energy_above_hull_meV_per_atom": 8, "magnetic_order": "none"}, "run_times": {"this_property": ["Our DFT code, r²SCAN single point with Bader charges (12 atoms, 432 k-points): 12 s on 16 vCPUs (AMD EPYC)."]}}